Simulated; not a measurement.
{"formula": "HgGe2S4", "space_group": "I4/m", "property": "orbital make-up of the electronic states", "method": {"name": "r²SCAN+rVV10, with Löwdin's projections of the states", "program": "our DFT code", "known_error": "In our tests on 61 crystals, our DFT code and VASP agreed within 0.05 eV on a centre and 1 point on a share nine times in ten, but another choice of orbitals often changes a share by 10 to 60% of itself, and typically moves a centre by 0.1 eV, or by 0.3 for an early metal's d and 0.7 for a metal's p."}, "notes": ["Our DFT code projects the states on free atoms' orbitals, made orthogonal by Löwdin's method, and our own script averages over energy, so counts and shares are approximate.", "A shell's centre is the mean energy of the middle 80% of its filled states, over all its element's atoms, and its marks are the means around their 10% and 90% points. Its count includes its share of the bonds, so a formally empty shell has one too.", "Energies are from the valence-band top, and states are counted down to −17 eV. A shell may have gaps between its marks, so its centre is a mean and needn't be a level. Weight in a distant band can pull a mark far out, and the centre too.", "The shares of the highest filled and the lowest empty state are means over any states that are degenerate with them. Those within 0.3 eV can differ, since a flatter band nearby can outweigh that state.", "These states are calculated without spin–orbit coupling, which would split Hg 5d.", "The remaining notes are on the crystal's structure and ground state.", "The gap in r²SCAN+rVV10 is typically 20 to 30% too narrow, by our tests."], "caution": "Some of these results are doubtful; see the notes after them.", "structure": {"cell": {"a": 8.028, "c": 5.815}, "sites": [["Hg", "2a", 0, 0, 0], ["Ge", "4d", 0, 0.5, 0.25], ["S", "8h", 0.1918, 0.4132, 0]], "relaxed_in": "r²SCAN+rVV10", "starting_structure": "a calculated one from the Alexandria database"}, "values": {"filled_shells": {"Hg 5d": {"electrons_per_atom": 10.0, "centre_eV": -4.49, "lower_mark_eV": -4.7, "upper_mark_eV": -4.3}, "Ge 4s": {"electrons_per_atom": 1.2, "centre_eV": -10.16, "lower_mark_eV": -15.4, "upper_mark_eV": -6.4}, "Ge 4p": {"electrons_per_atom": 2.1, "centre_eV": null, "lower_mark_eV": null, "upper_mark_eV": -2.6}, "S 3p": {"electrons_per_atom": 4.5, "centre_eV": -2.82, "lower_mark_eV": -6.2, "upper_mark_eV": -1.0}}, "shares_within_0.3_eV_of_the_valence_band_top_percent": {"S 3p": 39, "Ge 4p": 1, "the rest": 60}, "shares_within_0.3_eV_of_the_conduction_band_bottom_percent": {"S 3p": 56, "Ge 4s": 31, "Ge 4p": 1, "the rest": 12}, "shares_of_the_highest_filled_state_percent": {"S 3p": 38, "the rest": 62}, "shares_of_the_lowest_empty_state_percent": {"S 3p": 57, "Ge 4s": 31, "the rest": 12}}, "ground_state": {"method": "r²SCAN+rVV10", "program": "our DFT code", "energy_above_hull_meV_per_atom": 79, "magnetic_order": "none"}, "notes_on_the_results": {"notes": ["Part of Ge 4p lies far down, among the s bands, which pull its lower mark down to −13.7 eV, and can pull its centre too, which comes out at −6.72 eV, so neither is given as a value.", "The rest of the states lies in shells that aren't named, such as most elements' outer s, or in no orbital, as between the atoms. At the valence-band top it is so large that the named shells are a poor description. Most metals' empty p shells aren't projected on, so their neighbours' counts and shares take in part of that weight.", "The remaining notes are on the crystal's structure and ground state.", "The crystal's strongest bonds, judged by their lengths, formed chains before its relaxation, and now form a three-dimensional network."]}, "run_times": {"this_property": ["Our DFT code, r²SCAN+rVV10 single point with density of states (7 atoms, 6×6×6 k-mesh, 12×12×12 k-mesh for the density of states): 14 s on 16 vCPUs (Intel Xeon)."]}}